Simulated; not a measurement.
{"formula": "Cs2KWF6", "space_group": "R-3m", "property": "electric field gradients and quadrupole couplings", "method": {"name": "r²SCAN+U (U = 3 eV on W)", "program": "dft", "known_error": "In our tests on 74 crystals, none a known magnet or with a U, 83 quadrupole couplings lay typically 10% from the measured ones, but small ones can be far off, and in four salts with nearly degenerate d orbitals Fe's Mössbauer splittings were mostly 1.6 to 3 times too large."}, "notes": ["The gradients are for atoms at rest. Vzz is the tensor's principal value of largest size. A coupling is the size of eQVzz/h, for the isotope's tabulated quadrupole moment Q (Stone, IAEA, INDC(NDS)-0833, 2021). A site's number counts its element's sites in the structure's order.", "Spin–orbit coupling is left out, which can move the gradients at and beside W. In our tests it moved some heavy elements' by next to nothing, and Bi's in Bi₂Se₃ by over half.", "We haven't compared a gradient at W1 and W2 with measurement, so the known error doesn't cover it.", "The gradients are those of the magnetic state, whose order, uneven filling of the orbitals or slight distortion can give a site a gradient or an asymmetry that the structure's symmetry forbids. Where it makes a site's atoms differ, the largest is given. An NQR line leaves out the hyperfine field of that order, which would split it.", "The remaining notes are on the crystal's structure and ground state.", "The gap in r²SCAN+U may be too narrow, but a U on Mo or W can also open a gap in a crystal that is really a metal.", "The magnetic orders were compared without spin–orbit coupling, which is strong on W, and can change which is lowest.", "r²SCAN+U can choose the wrong magnetic order, or give one to a crystal that really has none."], "caution": "The crystal's structure or ground state is in some doubt; see the notes after the results.", "structure": {"cell": {"a": 6.535, "c": 33.666}, "sites": [["Cs", "6c", 0, 0, 0.1306], ["Cs", "6c", 0, 0, 0.2813], ["K", "6c", 0, 0, 0.4056], ["W", "3a", 0, 0, 0], ["W", "3b", 0, 0, 0.5], ["F", "18h", 0.1452, 0.8548, 0.0374], ["F", "18h", 0.151, 0.849, 0.4645]], "relaxed_in": "r²SCAN+U (U = 3 eV on W)", "starting_structure": "a calculated one from the Alexandria database"}, "values": {"sites": {"Cs1": {"Vzz_1e21_V_per_m2": 0.47, "asymmetry": 0.0, "isotope": "133Cs", "quadrupole_coupling_size_MHz": 0.039, "highest_NQR_line_MHz": 0.008}, "Cs2": {"Vzz_1e21_V_per_m2": 1.96, "asymmetry": 0.0, "isotope": "133Cs", "quadrupole_coupling_size_MHz": 0.163, "highest_NQR_line_MHz": 0.035}, "K": {"Vzz_1e21_V_per_m2": -0.41, "asymmetry": 0.0, "Vzz_axis": "along c", "isotope": "39K", "quadrupole_coupling_size_MHz": 0.596, "highest_NQR_line_MHz": 0.298}, "W1": {"Vzz_1e21_V_per_m2": -4.24, "asymmetry": 0.0}, "W2": {"Vzz_1e21_V_per_m2": 1.61, "asymmetry": 0.0}, "F1": {"Vzz_1e21_V_per_m2": 6.61, "asymmetry": 0.06}, "F2": {"Vzz_1e21_V_per_m2": 7.82, "asymmetry": 0.03}}}, "ground_state": {"method": "r²SCAN+U", "program": "dft", "energy_above_hull_meV_per_atom": 22, "magnetic_order": "ferromagnetic", "kind_of_order_is_decided_in_this_method": false}, "notes_on_the_results": {"notes": ["The remaining notes are on the crystal's structure and ground state.", "The lowest calculated mixture of competing phases rests on the fitted energy of W, with which that metal's compounds are usually off by 0.1 eV for each of its atoms, and seldom by over 0.3. Alloys and other metal-rich compounds of W are left out in r²SCAN+U, and one of them might lower the mixture.", "The magnetic order is undecided, since the lowest states are too close to rank with confidence.", "The gap depends on the order: in r²SCAN+U and on the same k-points, another state, with opposed spins and no net moment, has a gap that is 0.12 eV wider."]}, "run_times": {"this_property": ["r²SCAN+U single point with electric field gradients (20 atoms, 108 k-points, spin-polarised): 26 s on 16 vCPUs (Intel Xeon)."]}}